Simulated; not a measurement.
{"formula": "IrTeI", "space_group": "P2_1/m", "property": "Bader charges", "method": {"name": "r²SCAN+rVV10, with Bader's analysis of the density", "program": "our DFT code", "known_error": "In our tests on over 100 crystals, our DFT code's and VASP's mean charges of an element differed by 0.01 e in the median, and by about 0.3 e at most, in perchlorates, where our DFT code's match a calculation with all the electrons."}, "notes": ["A Bader charge is not an oxidation state: in a salt it's usually smaller, and in an alloy it also counts how the atoms share the space.", "Our own script averages the atoms' charges, and gives any maximum of the density on a bond between two like atoms of a non-metal or metalloid to those atoms.", "The values leave out spin–orbit coupling."], "caution": "The crystal's structure or ground state is in some doubt; see the notes after the results.", "values": {"mean_charges_e": {"Ir": -0.2, "Te": 0.31, "I": -0.11}, "mean_basin_volumes_Å3": {"Ir": 20.2, "Te": 30.3, "I": 33.2}}, "structure": {"cell": {"a": 6.125, "b": 3.914, "c": 6.985, "beta": 91.29}, "sites": [["Ir", "2e", 0.0054, 0.25, 0.2412], ["Te", "2e", 0.782, 0.25, 0.9192], ["I", "2e", 0.2407, 0.25, 0.5863]], "relaxed_in": "r²SCAN+rVV10", "starting_structure": "a calculated one from the Alexandria database"}, "ground_state": {"method": "r²SCAN+rVV10", "program": "our DFT code", "energy_above_hull_meV_per_atom": 57, "magnetic_order": "none"}, "notes_on_the_results": {"notes": ["The remaining notes are on the crystal's structure and ground state.", "In our tests on compounds of Rh, Ir, Pd, Pt or Au with oxygen or a halogen, so narrow a gap in r²SCAN+rVV10 was typically 45 to 65% narrower than HSE06's, which may itself be too wide."]}, "run_times": {"this_property": ["Our DFT code, r²SCAN+rVV10 single point with Bader charges (6 atoms, 216 k-points): 35 s on 4 vCPUs (Intel Xeon)."]}}